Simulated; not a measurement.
{"formula": "Ca2AuN", "space_group": "R-3m", "property": "Bader charges", "method": {"name": "r²SCAN, with Bader's analysis of the density", "program": "our DFT code", "known_error": "In our tests on over 100 crystals, our DFT code's and VASP's mean charges of an element differed by 0.01 e in the median, and by about 0.3 e at most, in perchlorates, where our DFT code's match a calculation with all the electrons."}, "notes": ["A Bader charge is not an oxidation state: in a salt it's usually smaller, and in an alloy it also counts how the atoms share the space.", "Our own script averages the atoms' charges, and gives any maximum of the density on a bond between two like atoms of a non-metal or metalloid to those atoms.", "The values leave out spin–orbit coupling.", "The remaining notes are on the crystal's structure and ground state.", "With spin–orbit coupling a gap in r²SCAN is usually too narrow, so it needn't be nearer the real one than the gap without."], "structure": {"cell": {"a": 3.632, "c": 21.17}, "sites": [["Ca", "6c", 0, 0, 0.225], ["Au", "3a", 0, 0, 0], ["N", "3b", 0, 0, 0.5]], "relaxed_in": "r²SCAN", "starting_structure": "a calculated one from the Alexandria database"}, "values": {"mean_charges_e": {"Ca": 1.41, "Au": -0.85, "N": -1.97}, "mean_basin_volumes_Å3": {"Ca": 13.2, "Au": 33.7, "N": 20.6}}, "ground_state": {"method": "r²SCAN", "program": "our DFT code", "energy_above_hull_meV_per_atom": 18, "magnetic_order": "none"}, "notes_on_the_results": {"notes": ["The remaining notes are on the crystal's structure and ground state.", "The crystal lies 18 meV per atom above another structure of this formula, a measured one (COD 1510065) in space group Cmcm.", "At its size, the gap in r²SCAN is typically 20 to 40% too narrow, by our tests, and can be under half the real one."]}, "run_times": {"this_property": ["Our DFT code, r²SCAN single point with Bader charges (4 atoms, 500 k-points): 5 s on 4 vCPUs (AMD EPYC)."]}}